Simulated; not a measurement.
{"formula": "Zn2SnO4", "space_group": "Imma", "property": "shifts of the vibrations at Γ with pressure", "method": {"name": "harmonic modes at Γ, from force constants by perturbation theory in r²SCAN, in cells with 2% less and more volume, with the shape and atoms relaxed", "program": "The DFT code, with our own scripts for the modes and their slopes", "known_error": "In our tests on 14 insulators without moments, half of 62 measured slopes, all under 10 cm⁻¹ per GPa, were met within 0.4, and nine in ten within 1.1."}, "notes": ["A Grüneisen parameter is −d ln ν/d ln V, and a slope is that times the frequency over the bulk modulus, both at zero pressure and 0 K.", "In our tests, two codes' Grüneisen parameters differed by up to 0.15 for lines above 170 cm⁻¹, and mostly by up to 0.4 for those from 90 to 150, and none under 90 was compared. For a line near 90 cm⁻¹ that pressure softens fast, they were −5.9 and −4.4.", "Polar modes are taken at their transverse frequencies.", "The values leave out spin–orbit coupling.", "The remaining notes are on the crystal's structure and ground state.", "The gap of an oxide of Zn, Cd, In or tetravalent Sn in r²SCAN is often half the real one."], "caution": "The crystal's structure or ground state is in some doubt; see the notes after the results.", "structure": {"cell": {"a": 5.996, "b": 6.236, "c": 8.672}, "sites": [["Zn", "4c", 0.25, 0.25, 0.25], ["Zn", "4e", 0, 0.25, 0.641], ["Sn", "4a", 0, 0, 0], ["O", "8h", 0, 0.0168, 0.2348], ["O", "8i", 0.2332, 0.25, 0.0008]], "relaxed_in": "r²SCAN", "starting_structure": "a calculated one from the Materials Project"}, "values": {"highest_mode_slope_cm-1_per_GPa": 5.1, "highest_mode_gruneisen_parameter": 1.28, "least_gruneisen_parameter_of_modes_from_50_cm-1": -0.5, "modes": [{"frequency_cm-1": 77, "symmetry": "B3u", "allowed_in": "infrared", "gruneisen_parameter": 0.9, "slope_cm-1_per_GPa": 0.5, "kinetic_energy_and_motion": "Zn 81%, Sn 16%"}, {"frequency_cm-1": 100, "symmetry": "Au", "allowed_in": "neither Raman nor infrared", "gruneisen_parameter": -0.3, "slope_cm-1_per_GPa": -0.2, "kinetic_energy_and_motion": "Sn 53%, Zn 41%"}, {"frequency_cm-1": 105, "symmetry": "B2u", "allowed_in": "infrared", "gruneisen_parameter": -0.5, "slope_cm-1_per_GPa": -0.3, "kinetic_energy_and_motion": "Sn 62%, Zn 29%"}, {"frequency_cm-1": 150, "symmetry": "B2u", "allowed_in": "infrared", "gruneisen_parameter": 0.3, "slope_cm-1_per_GPa": 0.3, "kinetic_energy_and_motion": "Zn 49%, Sn 44%"}, {"frequency_cm-1": 155, "symmetry": "B3u", "allowed_in": "infrared", "gruneisen_parameter": 1.1, "slope_cm-1_per_GPa": 1.0, "kinetic_energy_and_motion": "Zn 90%"}, {"frequency_cm-1": 155, "symmetry": "B1u", "allowed_in": "infrared", "gruneisen_parameter": 0.5, "slope_cm-1_per_GPa": 0.5, "kinetic_energy_and_motion": "Zn 71%, Sn 21%"}, {"frequency_cm-1": 162, "symmetry": "B3g", "allowed_in": "Raman", "gruneisen_parameter": 0.8, "slope_cm-1_per_GPa": 0.8, "kinetic_energy_and_motion": "Zn 88%"}, {"frequency_cm-1": 163, "symmetry": "Ag", "allowed_in": "Raman", "gruneisen_parameter": 1.1, "slope_cm-1_per_GPa": 1.1, "kinetic_energy_and_motion": "Zn 88%"}, {"frequency_cm-1": 163, "symmetry": "B1u", "allowed_in": "infrared", "gruneisen_parameter": 1.7, "slope_cm-1_per_GPa": 1.7, "kinetic_energy_and_motion": "Zn 78%, Sn 21%"}, {"frequency_cm-1": 168, "symmetry": "B2g", "allowed_in": "Raman", "gruneisen_parameter": 1.4, "slope_cm-1_per_GPa": 1.4, "kinetic_energy_and_motion": "Zn 93%"}, {"frequency_cm-1": 179, "symmetry": "Au", "allowed_in": "neither Raman nor infrared", "gruneisen_parameter": 1.17, "slope_cm-1_per_GPa": 1.3, "kinetic_energy_and_motion": "Zn 57%, Sn 42%"}, {"frequency_cm-1": 251, "symmetry": "B3u", "allowed_in": "infrared", "gruneisen_parameter": 1.89, "slope_cm-1_per_GPa": 2.9, "kinetic_energy_and_motion": "Zn 72%, Sn 18%"}, {"frequency_cm-1": 254, "symmetry": "B1g", "allowed_in": "Raman", "gruneisen_parameter": 1.32, "slope_cm-1_per_GPa": 2.1, "kinetic_energy_and_motion": "O 100%; stretches Zn–O"}, {"frequency_cm-1": 273, "symmetry": "B1u", "allowed_in": "infrared", "gruneisen_parameter": 1.73, "slope_cm-1_per_GPa": 2.9, "kinetic_energy_and_motion": "Zn 72%, Sn 18%"}, {"frequency_cm-1": 275, "symmetry": "B2g", "allowed_in": "Raman", "gruneisen_parameter": 1.97, "slope_cm-1_per_GPa": 3.3, "kinetic_energy_and_motion": "O 94%; stretches Zn–O"}, {"frequency_cm-1": 277, "symmetry": "B2u", "allowed_in": "infrared", "gruneisen_parameter": 1.2, "slope_cm-1_per_GPa": 2.0, "kinetic_energy_and_motion": "Zn 68%, Sn 26%"}, {"frequency_cm-1": 308, "symmetry": "Ag", "allowed_in": "Raman", "gruneisen_parameter": 2.0, "slope_cm-1_per_GPa": 3.8, "kinetic_energy_and_motion": "O 89%; stretches Zn–O"}, {"frequency_cm-1": 317, "symmetry": "B1u", "allowed_in": "infrared", "gruneisen_parameter": 1.1, "slope_cm-1_per_GPa": 2.2, "kinetic_energy_and_motion": "Sn 52%, Zn 27%, O 22%"}, {"frequency_cm-1": 319, "symmetry": "B3u", "allowed_in": "infrared", "gruneisen_parameter": 1.26, "slope_cm-1_per_GPa": 2.5, "kinetic_energy_and_motion": "O 83%; stretches Zn–O"}, {"frequency_cm-1": 353, "symmetry": "B3g", "allowed_in": "Raman", "gruneisen_parameter": 1.9, "slope_cm-1_per_GPa": 4.1, "kinetic_energy_and_motion": "O 91%; stretches Zn–O"}, {"frequency_cm-1": 354, "symmetry": "B3u", "allowed_in": "infrared", "gruneisen_parameter": 1.58, "slope_cm-1_per_GPa": 3.4, "kinetic_energy_and_motion": "O 88%; stretches Zn–O"}, {"frequency_cm-1": 371, "symmetry": "B1u", "allowed_in": "infrared", "gruneisen_parameter": 1.05, "slope_cm-1_per_GPa": 2.4, "kinetic_energy_and_motion": "O 58%, Sn 35%"}, {"frequency_cm-1": 375, "symmetry": "B2u", "allowed_in": "infrared", "gruneisen_parameter": 2.06, "slope_cm-1_per_GPa": 4.8, "kinetic_energy_and_motion": "O 79%; stretches Zn–O"}, {"frequency_cm-1": 386, "symmetry": "Au", "allowed_in": "neither Raman nor infrared", "gruneisen_parameter": 1.41, "slope_cm-1_per_GPa": 3.4, "kinetic_energy_and_motion": "O 94%; stretches Zn–O"}, {"frequency_cm-1": 406, "symmetry": "B1g", "allowed_in": "Raman", "gruneisen_parameter": 1.13, "slope_cm-1_per_GPa": 2.8, "kinetic_energy_and_motion": "O 100%; stretches Sn–O"}, {"frequency_cm-1": 439, "symmetry": "B2g", "allowed_in": "Raman", "gruneisen_parameter": 1.66, "slope_cm-1_per_GPa": 4.5, "kinetic_energy_and_motion": "O 99%"}, {"frequency_cm-1": 442, "symmetry": "B3g", "allowed_in": "Raman", "gruneisen_parameter": 1.56, "slope_cm-1_per_GPa": 4.3, "kinetic_energy_and_motion": "O 97%; stretches Sn–O and Zn–O"}, {"frequency_cm-1": 465, "symmetry": "B2u", "allowed_in": "infrared", "gruneisen_parameter": 1.26, "slope_cm-1_per_GPa": 3.6, "kinetic_energy_and_motion": "O 91%; stretches Sn–O"}, {"frequency_cm-1": 478, "symmetry": "B1u", "allowed_in": "infrared", "gruneisen_parameter": 1.57, "slope_cm-1_per_GPa": 4.6, "kinetic_energy_and_motion": "O 93%; stretches Zn–O"}, {"frequency_cm-1": 481, "symmetry": "Ag", "allowed_in": "Raman", "gruneisen_parameter": 1.48, "slope_cm-1_per_GPa": 4.4, "kinetic_energy_and_motion": "O 99%; stretches Sn–O and Zn–O"}, {"frequency_cm-1": 500, "symmetry": "B3u", "allowed_in": "infrared", "gruneisen_parameter": 1.86, "slope_cm-1_per_GPa": 5.7, "kinetic_energy_and_motion": "O 87%; stretches Sn–O and Zn–O"}, {"frequency_cm-1": 504, "symmetry": "B2g", "allowed_in": "Raman", "gruneisen_parameter": 1.48, "slope_cm-1_per_GPa": 4.6, "kinetic_energy_and_motion": "O 100%; stretches Zn–O"}, {"frequency_cm-1": 517, "symmetry": "Au", "allowed_in": "neither Raman nor infrared", "gruneisen_parameter": 1.01, "slope_cm-1_per_GPa": 3.2, "kinetic_energy_and_motion": "O 97%; stretches Sn–O"}, {"frequency_cm-1": 539, "symmetry": "Ag", "allowed_in": "Raman", "gruneisen_parameter": 1.2, "slope_cm-1_per_GPa": 4.0, "kinetic_energy_and_motion": "O 100%; stretches Zn–O"}, {"frequency_cm-1": 555, "symmetry": "B1u", "allowed_in": "infrared", "gruneisen_parameter": 1.26, "slope_cm-1_per_GPa": 4.3, "kinetic_energy_and_motion": "O 92%; stretches Sn–O"}, {"frequency_cm-1": 566, "symmetry": "B2u", "allowed_in": "infrared", "gruneisen_parameter": 1.37, "slope_cm-1_per_GPa": 4.8, "kinetic_energy_and_motion": "O 88%; stretches Sn–O"}, {"frequency_cm-1": 607, "symmetry": "B3g", "allowed_in": "Raman", "gruneisen_parameter": 1.05, "slope_cm-1_per_GPa": 3.9, "kinetic_energy_and_motion": "O 100%; stretches Sn–O"}, {"frequency_cm-1": 633, "symmetry": "B1u", "allowed_in": "infrared", "gruneisen_parameter": 1.37, "slope_cm-1_per_GPa": 5.3, "kinetic_energy_and_motion": "O 96%; stretches Zn–O and Sn–O"}, {"frequency_cm-1": 648, "symmetry": "Ag", "allowed_in": "Raman", "gruneisen_parameter": 1.28, "slope_cm-1_per_GPa": 5.1, "kinetic_energy_and_motion": "O 100%; stretches Zn–O and Sn–O"}], "bulk_modulus_GPa": 162, "percent_change_of_axes_for_1_percent_of_volume": {"a": 0.39, "b": 0.24, "c": 0.37}}, "measured": ["Measured on Zn2SnO4 (inverse cubic spinel, Fd-3m): bulk modulus 150 GPa (300 K, high-pressure synchrotron powder XRD)."], "ground_state": {"method": "r²SCAN", "program": "dft", "energy_above_hull_meV_per_atom": 19, "magnetic_order": "none"}, "notes_on_the_results": {"notes": ["A separate calculation of its harmonic spectrum, by frozen waves, found no imaginary mode at its own wavevectors.", "The remaining notes are on the crystal's structure and ground state.", "Learned potentials relaxed some other structures of this formula and put them higher, and DFT didn't calculate them, so one may still be lower."]}, "run_times": {"this_property": ["r²SCAN relaxation in a fixed cell, 6 runs (14 atoms, 288 k-points): from 8 s (1 step) to 11 s (3 steps) on 16 vCPUs (AMD EPYC), summing to 59 s.", "r²SCAN DFPT Γ-point phonons with their ground state, 3 runs (14 atoms, 5×5×5 k-mesh): 29 to 34 s each on 16 vCPUs (AMD EPYC), summing to 96 s.", "Together these used 41 vCPU-minutes."]}}